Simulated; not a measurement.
{"formula": "CeMg2", "space_group": "Fd-3m", "property": "a calculation that gave no result", "of": {"calculation": "magnetocrystalline anisotropy", "settings": {"functional": "r2SCAN", "self-consistent": false}}, "method": {"name": "magnetocrystalline anisotropy, for the crystal as relaxed in r²SCAN", "program": "dft"}, "notes": ["The remaining notes are on the crystal's structure and ground state.", "r²SCAN leaves the 4f electron of trivalent Ce at the Fermi level, which can make an insulator a metal. A partly filled 4f shell has several states in r²SCAN, and a calculation can end in one that is up to 0.1 eV per atom above the lowest.", "r²SCAN can give a metal moments that are too large, or that the real one lacks, and can choose the wrong order."], "caution": "The crystal's structure or ground state is in some doubt; see the notes after the results.", "structure": {"origin_choice": 2, "cell": {"a": 8.722}, "sites": [["Ce", "8a", 0.125, 0.125, 0.125], ["Mg", "16d", 0.5, 0.5, 0.5]], "relaxed_in": "r²SCAN", "starting_structure": "a calculated one from the Materials Project"}, "ground_state": {"method": "r²SCAN", "program": "dft", "energy_above_hull_meV_per_atom": 0, "magnetic_order": "antiferromagnetic", "kind_of_order_is_decided_in_this_method": false}, "notes_on_the_results": {"notes": ["The anisotropy is not settled, since the spins' response to spin–orbit coupling could not be solved.", "The remaining notes are on the crystal's structure and ground state.", "The magnetic order is undecided, since the states that were compared may fill their orbitals differently.", "In its magnetic order, a distortion strains the crystal by up to 0.3% and shifts atoms by up to 0.01 Å, which is averaged out in the structure that is given."]}, "run_times": {"this_calculation": ["r²SCAN single point with force-theorem magnetic anisotropy, stopped by an error (12 atoms, 108 k-points, spin-polarised): 2.3 min on 16 vCPUs (AMD EPYC)."]}}